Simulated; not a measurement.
{"formula": "KFe3(HPO4)2(H2PO4)F2", "space_group": "C2/c", "property": "electric field gradients and quadrupole couplings", "method": {"name": "r²SCAN+U (U = 2.5 eV on Fe)", "program": "dft", "known_error": "In our tests on 74 crystals, none a known magnet or with a U, 83 quadrupole couplings lay typically 10% from the measured ones, but small ones can be far off, and in four salts with nearly degenerate d orbitals Fe's Mössbauer splittings were mostly 1.6 to 3 times too large."}, "notes": ["The gradients are for atoms at rest. Vzz is the tensor's principal value of largest size. A coupling is the size of eQVzz/h, for the isotope's tabulated quadrupole moment Q (Stone, IAEA, INDC(NDS)-0833, 2021). A site's number counts its element's sites in the structure's order.", "The gradients are those of the magnetic state, whose order, uneven filling of the orbitals or slight distortion can give a site a gradient or an asymmetry that the structure's symmetry forbids. Where it makes a site's atoms differ, the largest is given. An NQR line leaves out the hyperfine field of that order, which would split it.", "Our tests had no ²H. Where water or a CH₃, NH₃ or NH₄ group turns, a measured coupling is an average, and can be far smaller.", "The remaining notes are on the crystal's structure and ground state.", "In our tests on oxides, the gap in r²SCAN with a U missed measured ones by 0.5 eV on average, and was about as often too wide as too narrow.", "r²SCAN+U can choose the wrong magnetic order, or give one to a crystal that really has none."], "caution": "Some of these results are doubtful; see the notes after them.", "structure": {"cell": {"a": 20.056, "b": 7.626, "c": 7.55, "beta": 103.58}, "sites": [["K", "4e", 0, 0.1375, 0.25], ["Fe", "4c", 0.25, 0.25, 0], ["Fe", "8f", 0.1577, 0.4748, 0.3071], ["H", "8f", 0.0784, 0.268, 0.97], ["H", "8f", 0.1365, 0.0782, 0.2284], ["P", "4e", 0, 0.6296, 0.25], ["P", "8f", 0.1757, 0.1326, 0.5808], ["O", "8f", 0.0306, 0.2381, 0.9104], ["O", "8f", 0.0577, 0.4771, 0.7091], ["O", "8f", 0.1199, 0.0031, 0.6238], ["O", "8f", 0.141, 0.2182, 0.4004], ["O", "8f", 0.1952, 0.2647, 0.7363], ["O", "8f", 0.2385, 0.025, 0.5639], ["F", "8f", 0.1576, 0.3607, 0.0513]], "relaxed_in": "r²SCAN+U (U = 2.5 eV on Fe)", "starting_structure": "a measured one from the Crystallography Open Database"}, "values": {"sites": {"K": {"Vzz_1e21_V_per_m2": 0.48, "asymmetry": 0.63, "Vzz_axis": "along b", "isotope": "39K", "quadrupole_coupling_size_MHz": 0.706, "highest_NQR_line_MHz": 0.376}, "Fe1": {"Vzz_1e21_V_per_m2": 16.1, "asymmetry": 0.21}, "Fe2": {"Vzz_1e21_V_per_m2": 16.4, "asymmetry": 0.19}, "H1": {"Vzz_1e21_V_per_m2": 3.26, "asymmetry": 0.12, "isotope": "2H", "quadrupole_coupling_size_MHz": 0.226, "highest_NQR_line_MHz": 0.176}, "H2": {"Vzz_1e21_V_per_m2": 2.8, "asymmetry": 0.12, "isotope": "2H", "quadrupole_coupling_size_MHz": 0.194, "highest_NQR_line_MHz": 0.151}, "P1": {"Vzz_1e21_V_per_m2": -4.09, "asymmetry": 0.48}, "P2": {"Vzz_1e21_V_per_m2": 2.71, "asymmetry": 0.44}, "O1": {"Vzz_1e21_V_per_m2": 12.1, "asymmetry": 0.84, "isotope": "17O", "quadrupole_coupling_size_MHz": 7.51, "highest_NQR_line_MHz": 2.04}, "O2": {"Vzz_1e21_V_per_m2": 9.13, "asymmetry": 0.12, "isotope": "17O", "quadrupole_coupling_size_MHz": 5.65, "highest_NQR_line_MHz": 1.69}, "O3": {"Vzz_1e21_V_per_m2": 12.1, "asymmetry": 0.84, "isotope": "17O", "quadrupole_coupling_size_MHz": 7.47, "highest_NQR_line_MHz": 2.03}, "O4": {"Vzz_1e21_V_per_m2": 8.54, "asymmetry": 0.36, "isotope": "17O", "quadrupole_coupling_size_MHz": 5.29, "highest_NQR_line_MHz": 1.55}, "O5": {"Vzz_1e21_V_per_m2": 9.1, "asymmetry": 0.49, "isotope": "17O", "quadrupole_coupling_size_MHz": 5.64, "highest_NQR_line_MHz": 1.62}, "O6": {"Vzz_1e21_V_per_m2": 9.12, "asymmetry": 0.45, "isotope": "17O", "quadrupole_coupling_size_MHz": 5.64, "highest_NQR_line_MHz": 1.63}, "F": {"Vzz_1e21_V_per_m2": -3.36, "asymmetry": 0.55}}}, "ground_state": {"method": "r²SCAN+U", "program": "dft", "energy_above_hull_meV_per_atom": 0, "magnetic_order": "antiferromagnetic"}, "notes_on_the_results": {"notes": ["Where the asymmetry is near 1, Vzz's sign and axis say little.", "The remaining notes are on the crystal's structure and ground state.", "The electrons with a U may settle in several states, and this is the lowest that a search found in this cell."]}, "run_times": {"this_property": ["r²SCAN+U single point with electric field gradients (50 atoms, 75 k-points, spin-polarised): 2.9 min on 16 vCPUs (AMD EPYC)."]}}